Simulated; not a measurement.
{"formula": "Ca4RhBi", "space_group": "C2/c", "property": "relaxed structure and formation energy", "method": {"name": "r²SCAN", "program": "our DFT code", "known_error": "On alloys and other crystals with few anions or none in our tests, it missed measured formation enthalpies by 0.05 eV per atom and volumes by 1.5% on average. Its competing phases and elements may have used any of our builds. Put on one zero, their energies agreed within 0.13 meV per atom in nine of ten, but about one magnetic run in fifty ended in another state."}, "notes": ["A learned potential took the relaxation's first steps, and DFT finished it. No distortion of lower symmetry was looked for, except any that an order of spins or orbitals brings, so the crystal may be unstable against one.", "The values with spin–orbit coupling rest on a further run, with no atom moved and the spins started along c. All the others leave it out. In our tests on six compounds, our DFT code and VASP differed by 0.01 eV per atom on average in the coupling's effect on the formation energy.", "The hull is built from a list of measured and predicted phases of these elements, in the same method. Most of those were relaxed by a learned potential and then loosely by DFT, which in a few left the potential's cell as it was.", "In our tests the cohesive energies of 22 transition metals missed by 0.4 eV per atom on average, and a compound carries its elements' errors in proportion.", "Without spin–orbit coupling, which lowers free atoms of Tl, Pb, Bi and Po, the cohesive energy is too high.", "The states at the Fermi level are averaged over about 0.1 eV.", "A label such as Ca1 counts that element's sites, in the structure's order.", "The formation energy is relative to fcc Ca, fcc Rh and rhombohedral Bi.", "Our list of phases has no other structure of this formula, so none was compared."], "caution": "Some of these results are doubtful; see the notes after them.", "values": {"formation_energy_eV_per_atom": -0.61, "energy_above_hull_meV_per_atom": 41, "cohesive_energy_eV_per_atom": 3.29, "band_gap_eV": 0.0, "states_at_fermi_level_per_eV_per_atom": 0.38, "unenhanced_sommerfeld_coefficient_mJ_per_K2_per_mol_of_atoms": 0.89, "density_g_per_cm3": 4.2, "volume_Å3_per_atom": 31.09, "magnetic_order": "ferromagnetic", "kind_of_order_is_decided_in_this_method": false, "net_moment_μB_per_formula_unit": 0.21, "formation_energy_with_spin_orbit_eV_per_atom": -0.598, "band_gap_with_spin_orbit_eV": 0.0, "states_at_fermi_level_with_spin_orbit_per_eV_per_atom": 0.4, "dimensions_of_bonding": 3, "is_polar": false, "nearest_neighbours_Å": {"Ca–Rh": 2.89, "Ca–Bi": 3.31}, "neighbours": {"Ca1": "2 Rh at 2.99 and 3.01 Å (65° apart), 2 Bi at 3.31 and 3.34 Å and 6 Ca at 3.48 to 3.81 Å", "Ca2": "2 Rh at 2.89 and 2.96 Å (66° apart), 2 Bi at 3.35 and 3.36 Å and 7 Ca at 3.48 to 3.91 Å", "Rh": "8 Ca at 2.89 to 3.01 Å and 2 Rh at 3.20 Å", "Bi": "8 Ca at 3.31 to 3.36 Å"}, "lowest_mixture_of_other_formulas": [{"formula": "Ca5Rh2", "space_group": "C2/c", "share_of_atoms": 0.467, "formation_energy_eV_per_atom": -0.333, "structure_is_from": "Alexandria"}, {"formula": "Ca5Bi3", "space_group": "Pnma", "share_of_atoms": 0.4, "formation_energy_eV_per_atom": -1.042, "structure_is_from": "the Materials Project"}, {"formula": "Ca5Rh2Bi", "space_group": "I4/mcm", "share_of_atoms": 0.133, "formation_energy_eV_per_atom": -0.595, "structure_is_by_analogy": true}], "energy_above_that_mixture_meV_per_atom": 41}, "structure": {"cell": {"a": 9.446, "b": 14.04, "c": 6.402, "beta": 118.51}, "sites": [["Ca", "8f", 0.1132, 0.1678, 0.0774], ["Ca", "8f", 0.2236, 0.4392, 0.3125], ["Rh", "4e", 0, 0.0014, 0.25], ["Bi", "4e", 0, 0.6338, 0.25]], "relaxed_in": "r²SCAN", "before_relaxation": {"source": "a calculated one from the Alexandria database", "space_group": "C2/c", "cell": {"a": 9.42, "b": 14.056, "c": 6.348, "beta": 116.54}, "sites": [["Ca", "8f", 0.112, 0.1666, 0.0724], ["Ca", "8f", 0.2223, 0.4366, 0.3215], ["Rh", "4e", 0, 0.0014, 0.25], ["Bi", "4e", 0, 0.6346, 0.25]]}}, "notes_on_the_results": {"notes": ["The magnetic order is undecided, since a rougher run with opposed spins, which are slight within the atomic spheres, ended near or below parallel spins and wasn't followed up. DFT often gives a metal weak moments that the real one lacks, so this one's may not be real."]}, "run_times": {"relaxation_and_ground_state": ["The learned potential PET-MAD, first guess at the structure, which DFT may not use (12 atoms): 12 s on 4 vCPUs (AMD EPYC).", "Our DFT code, r²SCAN single point, 2 runs (12 atoms): 18 s (90 k-points, light settings) and 30 s (24 k-points, spin-polarised) on 4 vCPUs (AMD EPYC).", "Our DFT code, r²SCAN single point, 11 runs (12 atoms): from 13 s (90 k-points, spin-polarised, light settings) to 60 s (288 k-points, spin-polarised) on 16 vCPUs (AMD EPYC), summing to 5.2 min.", "Our DFT code, r²SCAN relaxation, 3 runs (12 atoms, 4 steps): from 16 s (105 k-points) to 43 s (105 k-points, spin-polarised) on 16 vCPUs (AMD EPYC), summing to 87 s.", "Our DFT code, r²SCAN single point with band energies (12 atoms, 288 k-points, bands at 188 k-points, spin-polarised): 68 s on 16 vCPUs (AMD EPYC).", "Our DFT code, r²SCAN single point with density of states (12 atoms, 48 k-points, 384-point k-mesh for the density of states, spin-polarised): 41 s on 16 vCPUs (AMD EPYC).", "Our DFT code, r²SCAN+SOC single point with density of states (12 atoms, 48 k-points, 384-point k-mesh for the density of states): 1.8 min on 16 vCPUs (AMD EPYC).", "Together these used 2.8 vCPU-hours."]}}